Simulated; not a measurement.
{"formula": "La6ReO12", "space_group": "R-3", "property": "electric field gradients and quadrupole couplings", "method": {"name": "r²SCAN", "program": "dft", "known_error": "In our tests on 74 crystals, none a known magnet or with a U, 83 quadrupole couplings lay typically 10% from the measured ones, but small ones can be far off, and in four salts with nearly degenerate d orbitals Fe's Mössbauer splittings were mostly 1.6 to 3 times too large."}, "notes": ["The gradients are for atoms at rest. Vzz is the tensor's principal value of largest size. A coupling is the size of eQVzz/h, for the isotope's tabulated quadrupole moment Q (Stone, IAEA, INDC(NDS)-0833, 2021). A site's number counts its element's sites in the structure's order. The gradients are calculated with harder PAW data than usual, which can change the gradients at elements other than Re by about a tenth.", "Spin–orbit coupling is left out, which can move the gradients at and beside Re. In our tests it moved some heavy elements' by next to nothing, and Bi's in Bi₂Se₃ by over half.", "The gradients are those of the magnetic state, whose order, uneven filling of the orbitals or slight distortion can give a site a gradient or an asymmetry that the structure's symmetry forbids. Where it makes a site's atoms differ, the largest is given. An NQR line leaves out the hyperfine field of that order, which would split it.", "The remaining notes are on the crystal's structure and ground state.", "The magnetic orders were compared without spin–orbit coupling, which is strong on Re, and can change which is lowest.", "r²SCAN can choose the wrong magnetic order, or give one to a crystal that really has none."], "caution": "Some of these results are doubtful; see the notes after them.", "values": {"sites": {"La": {"Vzz_1e21_V_per_m2": -19.6, "asymmetry": 0.56, "isotope": "139La", "quadrupole_coupling_size_MHz": 97.5, "highest_NQR_line_MHz": 20.2}, "Re": {"Vzz_1e21_V_per_m2": -20.6, "asymmetry": 0.0, "Vzz_axis": "along c", "isotope": "187Re", "quadrupole_coupling_size_MHz": 965, "highest_NQR_line_MHz": 290}, "O1": {"Vzz_1e21_V_per_m2": 1.94, "asymmetry": 0.82, "isotope": "17O", "quadrupole_coupling_size_MHz": 1.2, "highest_NQR_line_MHz": 0.327}, "O2": {"Vzz_1e21_V_per_m2": 2.8, "asymmetry": 0.87, "isotope": "17O", "quadrupole_coupling_size_MHz": 1.73, "highest_NQR_line_MHz": 0.468}}}, "structure": {"cell": {"a": 10.309, "c": 9.916}, "sites": [["La", "18f", 0.0479, 0.2558, 0.6491], ["Re", "3a", 0, 0, 0], ["O", "18f", 0.0374, 0.2278, 0.4046], ["O", "18f", 0.0406, 0.1763, 0.8956]], "relaxed_in": "r²SCAN", "starting_structure": "a calculated one from the Alexandria database"}, "ground_state": {"method": "r²SCAN", "program": "dft", "energy_above_hull_meV_per_atom": 13, "magnetic_order": "ferromagnetic", "kind_of_order_is_decided_in_this_method": false}, "notes_on_the_results": {"notes": ["By Löwdin's projections, Re's d orbitals hold 4.59 electrons, and dxy + dx²−y² − (dxz + dyz)/2 − dz² is −0.47, with z along the axis of Vzz. These counts move charge from anions to cations, so they compare only between sites with like neighbours, and to about 0.03 electron. A positive imbalance makes Vzz more positive, but uneven p orbitals, which aren't counted, often outweigh it.", "Where the asymmetry is near 1, Vzz's sign and axis say little.", "The remaining notes are on the crystal's structure and ground state.", "The magnetic order is undecided, since the lowest states are too close to rank with confidence.", "The gap depends on the order: in r²SCAN and on the same k-points, another state, with opposed spins and no net moment, has a gap that is 0.06 eV wider.", "Without a U, the gap in r²SCAN of a compound with moments on an open d shell can be several times too narrow."]}, "run_times": {"this_property": ["r²SCAN single point with electric field gradients (19 atoms, 160 k-points, spin-polarised, 800 eV cutoff): 76 s on 16 vCPUs (Intel Xeon).", "r²SCAN single point (19 atoms, 160 k-points, spin-polarised): 19 s on 16 vCPUs (AMD EPYC).", "Together these used 25 vCPU-minutes."]}}